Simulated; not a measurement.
{"title": "Ligand exchange on a hydrogen-ended face, on Si(100)-(2×1), with one H on each dimer atom: GaMe₃ binds at Si–H and loses Me as CH₄", "sort": "ligand exchange on a hydrogen-ended face", "process": "Steps of this sort occur in a precursor's half-cycle of atomic layer deposition. These molecules and this surface are one of many combinations that were calculated for comparison, and need not be a working process.", "equation": "Si–H* + GaMe₃ → Si–GaMe₂* + CH₄", "notation": "A star marks what is bound to the surface. Me is methyl.", "surface": "Si(100)-(2×1), with one H on each dimer atom", "molecules": ["GaMe₃, trimethylgallium (TMGa)", "CH₄, methane"], "series": [{"series": "on several surfaces: GaMe₃ binds at X–H and loses Me as CH₄", "what_changes": "the surface", "here": "Si(100)-(2×1), with one H on each dimer atom"}, {"series": "on Si(100)-(2×1), with one H on each dimer atom: MMe₃ binds at Si–H and loses Me as CH₄", "what_changes": "the central atom M", "here": "Ga"}, {"series": "on Si(100)-(2×1), with one H on each dimer atom: GaL₃ binds at Si–H and loses L as HL", "what_changes": "the ligand L", "here": "Me"}], "method": {"slab": "The slab was cut from the bulk crystal, with 7 atomic layers and an H-capped back. The lowest 2 layers and their H are held. The cell has r²SCAN+rVV10's own lattice constants. This is the flat monohydride, whereas a wafer that was last cleaned in HF is rougher and richer in H. For this record DFT relaxed all but the 32 held atoms of the slab's 80 (Si₅₆H₂₄), in a periodic cell of 10.87 by 10.87 Å at 90° (1.18 nm²) that is 27.5 Å high.", "dft": "Plane-wave PAW DFT in our DFT code, with a cutoff of 510 eV (around which the plane waves fade out), a 2×2 mesh of k-points shifted from Γ by 0.5 and 0.5 of a step, Gaussian smearing of 0.01 eV and a dipole correction. Each gas is one molecule in a box, at the same cutoff. Structures were converged on r²SCAN+rVV10's own forces, to 0.03 eV/Å unless a doubt says otherwise, by our optimiser, in which a learned potential only chooses the next point. Each energy is then a single point with a search for lower electronic states, magnetic ones included. The values in HSE06-D3(BJ), rev-vdW-DF2, RPBE and ωB97M-V are such single points on r²SCAN+rVV10's structures, and not those methods' own minima or saddles. RPBE has no dispersion term, so can put a state that dispersion binds, as it does a large adsorbed molecule, far too high.", "search": "Paths were searched with the potential PET-MAD (PET-MAD-S 1.6, learned from r²SCAN without spin), with D3(BJ) added. From 2 choices of reacting atoms it relaxed 224 poses with the bonds half made, tried to climb from 32 of them to saddles, and drove the bonds from 20 other starts, and found 20 paths, repeats included. A second learned potential made 152 further searches for saddles and relaxed 200 poses of the adsorbed gas. 4 of the lowest paths were then tried in DFT. The record gives one that runs downhill from the gas if there is one, and otherwise the lowest, preferring those without side reactions. Each saddle has a negative curvature in DFT, and was followed down on both sides. A lower path, or another reaction altogether, may exist. Any barrier between the gas and the path's start wasn't searched for in DFT.", "clusters": "A value “on a cluster” is the slab's in ωB97M-V, plus the named method's less ωB97M-V's on C3H19GaSi4, which is cut from each structure around the reacting atoms, with H on its 8 cut bonds. A gas is its own cluster. Those runs are our DFT code's, all-electron and scalar-relativistic, with the functionals in x2c-TZVPPall with added diffuse functions, and with no counterpoise correction. CCSD(T) is on restricted Hartree–Fock orbitals, with a frozen core and frozen natural orbitals, in x2c-TZVPPall, and MP2 adds the step to x2c-QZVPPall with diffuse functions, without extrapolating. Whatever the cluster leaves out, such as most of a molecule's binding by dispersion, stays the hybrid's. As a test of the cut, the change from r²SCAN+rVV10 to ωB97M-V in the barrier differs by 0.00 eV between cluster and slab, or 0% of that value.", "zero_point_terms": "They are harmonic, from the vibrations of 19 atoms at and around the reacting bonds, with all the others held. Each is for r²SCAN+rVV10's own states, and needn't suit a method whose value is between others.", "warnings": "The optimiser's points go through the program's interface for dynamics, which can warn of a trajectory's energy whenever the search jumps to an unrelated structure. A real change of electronic state at a given structure shows against its single point, and is then listed as a doubt."}, "known_errors": ["This sort of step hasn't been checked against measurements. Where 17 of our saddles' energies from the gas were set against experiments, mostly for small molecules on silicon and metals, r²SCAN+rVV10 was off by 0.38 eV on average (70% of their mean size), and too low in 16. On the same structures the error was 0.30 eV (55%) in rev-vdW-DF2, 0.28 eV (51%) in RPBE.", "In 97 random steps of this kind, searched with one potential, a second search with twice the tries found a path more than 0.1 eV lower, or one with no barrier, in 16, where barriers averaged 0.9 eV. Three slower ones hadn't ended, and neither search can find a mechanism that wasn't among its routes.", "On our structures, mostly of non-metals, VASP's single points repeated 133 of r²SCAN+rVV10's barriers to 0.008 eV on average (1% of their mean size), and 159 reaction energies to 0.012 eV (1%). A finer k-mesh moved such values by under 0.01 eV on average (under 1%), and by 0.17 eV at most.", "Energies are electronic ones, extrapolated to no smearing, with no zero-point, thermal or entropy terms and no spin–orbit coupling. They hold for this slab and coverage, and the slab's size wasn't varied for this case."], "reacting_bonds": {"site_and_mechanism": "at a SiH bonded to three Si, with that group's own hydrogen", "bonds_to_form": ["H79–C86", "Ga81–Si55"], "bonds_to_break": ["Si55–H79", "Ga81–C86"]}, "outcome": "One saddle was found on the path.", "values": [{"quantity": "barrier", "definition": "The energy of the saddle less that of the path's start.", "eV": {"r²SCAN+rVV10": 1.04, "CCSD(T) on a cluster": 1.31, "HSE06-D3(BJ)": 1.08, "rev-vdW-DF2": 1.02, "RPBE": 1.17, "ωB97M-V": 1.37}, "agreement": "The slab's 4 methods with dispersion span 0.35 eV, or 34% of r²SCAN+rVV10's value.", "zero_point_term_to_add_eV": {"r²SCAN+rVV10": -0.02}}, {"quantity": "saddle's energy from the gas", "definition": "The energy of the saddle less that of the reactants apart. It's negative where the saddle lies below the gas's level.", "eV": {"r²SCAN+rVV10": 0.6, "CCSD(T) on a cluster": 0.82, "HSE06-D3(BJ)": 0.53, "rev-vdW-DF2": 0.61, "RPBE": 1.45, "ωB97M-V": 0.89}, "agreement": "The slab's 4 methods with dispersion agree on the sign, and span 0.36 eV, or 60% of r²SCAN+rVV10's value. RPBE, without dispersion, has the same sign as r²SCAN+rVV10.", "zero_point_term_to_add_eV": {"r²SCAN+rVV10": 0.02}}, {"quantity": "reverse barrier", "definition": "The energy of the saddle less that of the path's end.", "eV": {"r²SCAN+rVV10": 1.69, "CCSD(T) on a cluster": 1.93, "HSE06-D3(BJ)": 1.78, "rev-vdW-DF2": 1.68, "RPBE": 1.85, "ωB97M-V": 1.96}, "agreement": "The slab's 4 methods with dispersion span 0.28 eV, or 17% of r²SCAN+rVV10's value.", "zero_point_term_to_add_eV": {"r²SCAN+rVV10": -0.11}}, {"quantity": "largest rise", "definition": "Each method's own largest rise from one state to a later one, between the reactants and the products, among the states that it calculated. In r²SCAN+rVV10 it's from the path's start to the saddle.", "eV": {"r²SCAN+rVV10": 1.04, "CCSD(T) on a cluster": 1.31, "HSE06-D3(BJ)": 1.08, "rev-vdW-DF2": 1.02, "RPBE": 1.45, "ωB97M-V": 1.37}, "agreement": "The slab's 4 methods with dispersion span 0.35 eV, or 34% of r²SCAN+rVV10's value.", "zero_point_term_to_add_eV": {"r²SCAN+rVV10": -0.02}}, {"quantity": "adsorption energy", "definition": "The energy of the path's start less that of the reactants apart. It's negative where the gas binds, before it reacts. Only places near the reacting sites were searched.", "eV": {"r²SCAN+rVV10": -0.44, "CCSD(T) on a cluster": -0.49, "HSE06-D3(BJ)": -0.55, "rev-vdW-DF2": -0.42, "RPBE": 0.28, "ωB97M-V": -0.48}, "agreement": "The slab's 4 methods with dispersion agree on the sign, and span 0.13 eV, or 30% of r²SCAN+rVV10's value. RPBE, without dispersion, has the opposite sign to r²SCAN+rVV10.", "zero_point_term_to_add_eV": {"r²SCAN+rVV10": 0.04}}, {"quantity": "reaction energy", "definition": "The energy of the products apart less that of the reactants apart. It's negative where the step releases energy. The surface after was relaxed from this path's end, and may not be in its lowest form.", "eV": {"r²SCAN+rVV10": -0.93, "CCSD(T) on a cluster": -0.92, "HSE06-D3(BJ)": -1.07, "rev-vdW-DF2": -0.94, "RPBE": -0.63, "ωB97M-V": -0.88}, "agreement": "The slab's 4 methods with dispersion agree on the sign, and span 0.19 eV, or 20% of r²SCAN+rVV10's value. RPBE, without dispersion, has the same sign as r²SCAN+rVV10.", "zero_point_term_to_add_eV": {"r²SCAN+rVV10": 0.08}}, {"quantity": "reaction energy before anything leaves", "definition": "The energy of the path's end less that of the reactants apart.", "eV": {"r²SCAN+rVV10": -1.1, "CCSD(T) on a cluster": -1.11, "HSE06-D3(BJ)": -1.24, "rev-vdW-DF2": -1.07, "RPBE": -0.4, "ωB97M-V": -1.08}, "agreement": "The slab's 4 methods with dispersion agree on the sign, and span 0.17 eV, or 15% of r²SCAN+rVV10's value. RPBE, without dispersion, has the same sign as r²SCAN+rVV10.", "zero_point_term_to_add_eV": {"r²SCAN+rVV10": 0.13}}, {"quantity": "desorption energy of what leaves", "definition": "The energy of the products apart less that of the path's end. It includes the surface's relaxation afterwards, and no barrier to it was searched for.", "eV": {"r²SCAN+rVV10": 0.17, "CCSD(T) on a cluster": 0.19, "HSE06-D3(BJ)": 0.17, "rev-vdW-DF2": 0.13, "RPBE": -0.23, "ωB97M-V": 0.2}, "agreement": "The slab's 4 methods with dispersion agree on the sign, and span 0.07 eV, or 41% of r²SCAN+rVV10's value. RPBE, without dispersion, has the opposite sign to r²SCAN+rVV10.", "zero_point_term_to_add_eV": {"r²SCAN+rVV10": -0.05}}], "rate_constants": {"about": "log₁₀ of rates in s⁻¹ over one saddle at one site, by harmonic transition-state theory. Each takes its method's energies, and r²SCAN+rVV10's quantum vibrations of the atoms that the zero-point terms cover, with those under 50 cm⁻¹ raised to that. The spread is that of the methods with dispersion. It isn't the whole error, since tunnelling, other paths, anharmonic motion and the other atoms' entropy are left out. None is given where a barrier is too low for the theory, or from a molecule that the method binds by under 3kT. They haven't been checked against measurements, and aren't rates of growth or etching.", "tables": [{"of": "From the gas over the saddle. It's for a free site and an ideal gas at 1 Torr, and holds while adsorbed molecules mostly desorb again. None is given where they would mostly fill the site.", "rates": [{"celsius": 100, "log10_per_second": {"r²SCAN+rVV10": -8.5, "CCSD(T) on a cluster": -11.5, "HSE06-D3(BJ)": -7.7, "rev-vdW-DF2": -8.7, "RPBE": -20.0, "ωB97M-V": -12.5}, "spread_in_decades": 4.8}, {"celsius": 200, "log10_per_second": {"r²SCAN+rVV10": -6.6, "CCSD(T) on a cluster": -9.0, "HSE06-D3(BJ)": -6.0, "rev-vdW-DF2": -6.8, "RPBE": -15.7, "ωB97M-V": -9.8}, "spread_in_decades": 3.8}, {"celsius": 300, "log10_per_second": {"r²SCAN+rVV10": -5.4, "CCSD(T) on a cluster": -7.3, "HSE06-D3(BJ)": -4.8, "rev-vdW-DF2": -5.5, "RPBE": -12.9, "ωB97M-V": -8.0}, "spread_in_decades": 3.2}, {"celsius": 400, "log10_per_second": {"r²SCAN+rVV10": -4.5, "CCSD(T) on a cluster": -6.1, "HSE06-D3(BJ)": -4.0, "rev-vdW-DF2": -4.6, "RPBE": -10.9, "ωB97M-V": -6.7}, "spread_in_decades": 2.7}]}, {"of": "From the path's start over the saddle. The molecule can desorb instead, so this doesn't rank gases by how readily they react.", "rates": [{"celsius": 100, "log10_per_second": {"r²SCAN+rVV10": -1.5, "CCSD(T) on a cluster": -5.2, "HSE06-D3(BJ)": -2.1, "rev-vdW-DF2": -1.3, "RPBE": null, "ωB97M-V": -6.0}, "spread_in_decades": 4.7}, {"celsius": 200, "log10_per_second": {"r²SCAN+rVV10": 1.5, "CCSD(T) on a cluster": -1.4, "HSE06-D3(BJ)": 1.0, "rev-vdW-DF2": 1.6, "RPBE": null, "ωB97M-V": -2.1}, "spread_in_decades": 3.7}, {"celsius": 300, "log10_per_second": {"r²SCAN+rVV10": 3.4, "CCSD(T) on a cluster": 1.0, "HSE06-D3(BJ)": 3.0, "rev-vdW-DF2": 3.5, "RPBE": null, "ωB97M-V": 0.4}, "spread_in_decades": 3.1}, {"celsius": 400, "log10_per_second": {"r²SCAN+rVV10": 4.7, "CCSD(T) on a cluster": 2.7, "HSE06-D3(BJ)": 4.4, "rev-vdW-DF2": 4.8, "RPBE": null, "ωB97M-V": 2.2}, "spread_in_decades": 2.6}]}, {"of": "Backwards from the path's end over the saddle. The molecule can desorb instead, so this doesn't rank gases by how readily they react.", "rates": [{"celsius": 100, "log10_per_second": {"r²SCAN+rVV10": -10.0, "CCSD(T) on a cluster": -13.1, "HSE06-D3(BJ)": -11.1, "rev-vdW-DF2": null, "RPBE": null, "ωB97M-V": -13.6}}, {"celsius": 200, "log10_per_second": {"r²SCAN+rVV10": null, "CCSD(T) on a cluster": -8.0, "HSE06-D3(BJ)": null, "rev-vdW-DF2": null, "RPBE": null, "ωB97M-V": -8.4}}]}]}, "notes": ["A separate search over sites and conformers found no product of this equation alone that lies more than 0.05 eV below this path's."], "states": {"about": "All of these are r²SCAN+rVV10's, unless a key names another method. An atom's number is its place in the cell, and a bonded neighbour is any atom within about 1.3 times the sum of the covalent radii, which at a saddle can be a mere contact. Energies count from the surface before the step, with any arriving gas far away. An imaginary wavenumber is from DFT's curvature along a direction that the optimiser's model gave, so its size is a lower limit. Stiff vibrations are the harmonic ones above 1300 cm⁻¹, of the atoms around the reacting bonds alone. Bader's charges are left out where their basins were doubtful, and on a slab with covalent bonds between like atoms, where their signs can mislead. Löwdin's are on another scale, and are too positive by the electrons that their orbitals miss, as their mean shows. A slab's gap and edges are those of the whole thin slab at its k-points, surface states and underside included, so they aren't the material's own. Those points omit Γ, so they can overstate even the slab's gap, and serve only to compare states. Where a molecule has no bound empty level, its LUMO is a state of its box. The dipole is the whole cell's, and is positive where its positive end is on top.", "in_order": [{"state": "the surface before the step", "is": "a minimum", "lengths_Å": {"Si55–H79": 1.49}, "stiff_vibrations_per_cm": [2155, 2161], "bonded_neighbours_Å": {"Si55": "H79 1.49, Si42 2.36, Si47 2.36, Si54 2.41", "H79": "Si55 1.49"}, "loewdin_charges_e": {"Si55": 0.15, "H79": -0.04, "mean of all atoms": 0.04}, "gap_eV": {"r²SCAN+rVV10": 1.69, "HSE06-D3(BJ)": 2.12}, "band_edges_from_the_vacuum_eV": {"r²SCAN+rVV10": {"highest_filled": -5.24, "lowest_empty": -3.56}, "HSE06-D3(BJ)": {"highest_filled": -5.49, "lowest_empty": -3.37}}, "dipole_e_Å": 0.04}, {"state": "the arriving gas", "is": "a molecule of GaC₃H₉", "lengths_Å": {"Ga81–C86": 1.96}, "bonded_neighbours_Å": {"Ga81": "C82 1.96, C86 1.96, C90 1.96", "C86": "H89 1.09, H88 1.09, H87 1.09, Ga81 1.96"}, "loewdin_charges_e": {"Ga81": 0.96, "C86": -0.8, "mean of all atoms": 0.03}, "homo_lumo_gap_eV": {"r²SCAN+rVV10": 5.43, "HSE06-D3(BJ)": 6.16}}, {"state": "the path's start", "is": "a minimum", "energy_eV": -0.44, "lengths_Å": {"H79–C86": 2.8, "Ga81–Si55": 3.5, "Si55–H79": 1.5, "Ga81–C86": 1.97}, "bonded_neighbours_Å": {"Si55": "H79 1.50, Si42 2.35, Si47 2.35, Si54 2.41", "H79": "Si55 1.50", "Ga81": "C86 1.97, C90 1.97, C82 1.97", "C86": "H88 1.09, H89 1.09, H87 1.09, Ga81 1.97"}, "loewdin_charges_e": {"Si55": 0.2, "H79": -0.08, "Ga81": 0.85, "C86": -0.78, "mean of all atoms": 0.04}, "gap_eV": {"r²SCAN+rVV10": 1.68, "HSE06-D3(BJ)": 2.11}, "dipole_e_Å": -0.05}, {"state": "the saddle", "is": "a saddle", "energy_eV": 0.6, "lengths_Å": {"H79–C86": 1.57, "Ga81–Si55": 2.69, "Si55–H79": 1.86, "Ga81–C86": 2.17}, "angles_deg": {"Si55–H79–C86": 178, "Ga81–C86–H79": 51, "H79–Si55–Ga81": 39, "C86–Ga81–Si55": 89}, "imaginary_wavenumber_per_cm": 1141, "bonded_neighbours_Å": {"Si55": "H79 1.86, Si47 2.36, Si42 2.37, Si54 2.41, Ga81 2.69", "H79": "Ga81 1.70, Si55 1.86", "Ga81": "H79 1.70, C90 1.95, C82 1.95, C86 2.17, Si55 2.69", "C86": "H88 1.09, H89 1.09, H87 1.10, Ga81 2.17"}, "loewdin_charges_e": {"Si55": -0.03, "H79": 0.14, "Ga81": 0.72, "C86": -0.7, "mean of all atoms": 0.04}, "gap_eV": {"r²SCAN+rVV10": 1.69, "HSE06-D3(BJ)": 2.12}, "dipole_e_Å": 0.25}, {"state": "the path's end", "is": "a minimum", "energy_eV": -1.1, "lengths_Å": {"H79–C86": 1.09, "Ga81–Si55": 2.41, "Si55–H79": 3.46, "Ga81–C86": 3.1}, "bonded_neighbours_Å": {"Si55": "Si47 2.36, Si42 2.37, Si54 2.41, Ga81 2.41", "H79": "C86 1.09", "Ga81": "C90 1.96, C82 1.96, Si55 2.41", "C86": "H88 1.09, H89 1.09, H87 1.09, H79 1.09"}, "loewdin_charges_e": {"Si55": -0.07, "H79": 0.18, "Ga81": 0.67, "C86": -0.62, "mean of all atoms": 0.04}, "gap_eV": {"r²SCAN+rVV10": 1.69, "HSE06-D3(BJ)": 2.12}, "dipole_e_Å": 0.24}, {"state": "the surface after the step", "is": "a minimum", "lengths_Å": {"Ga81–Si55": 2.4}, "bonded_neighbours_Å": {"Si55": "Si47 2.36, Si42 2.37, Si54 2.41, Ga81 2.40", "Ga81": "C90 1.96, C82 1.96, Si55 2.40"}, "loewdin_charges_e": {"Si55": -0.07, "Ga81": 0.69, "mean of all atoms": 0.04}, "gap_eV": {"r²SCAN+rVV10": 1.69, "HSE06-D3(BJ)": 2.12}, "band_edges_from_the_vacuum_eV": {"r²SCAN+rVV10": {"highest_filled": -4.99, "lowest_empty": -3.3}, "HSE06-D3(BJ)": {"highest_filled": -5.24, "lowest_empty": -3.12}}, "dipole_e_Å": 0.21}, {"state": "the leaving gas", "is": "a molecule of CH₄", "lengths_Å": {"H79–C86": 1.09}, "bonded_neighbours_Å": {"H79": "C86 1.09", "C86": "H87 1.09, H88 1.09, H89 1.09, H79 1.09"}, "loewdin_charges_e": {"H79": 0.21, "C86": -0.65, "mean of all atoms": 0.04}, "homo_lumo_gap_eV": {"r²SCAN+rVV10": 9.73, "HSE06-D3(BJ)": 10.18}}]}, "structures": {"about": "Positions in Å of the reacting groups and the atoms that hold them, with the vacuum along +z. The slab is periodic in its plane, so two bonded atoms may be printed a cell apart. The minima and saddles are r²SCAN+rVV10's.", "the path's start": "Si42 6.86 9.43 13.70; Si47 9.60 12.17 13.73; Si54 10.37 8.65 14.94; Si55 8.67 10.35 14.89; H79 8.22 10.68 16.29; Ga81 8.40 11.77 18.08; C82 8.24 13.60 17.38; H83 8.21 13.59 16.29; H84 9.09 14.23 17.67; H85 7.33 14.08 17.73; C86 6.76 10.85 18.68; H87 6.50 11.21 19.68; H88 6.88 9.77 18.74; H89 5.92 11.08 18.02; C90 10.18 11.01 18.47; H91 10.13 9.93 18.62; H92 10.89 11.21 17.67; H93 10.58 11.46 19.38", "the saddle": "Si42 6.89 9.45 13.73; Si47 9.59 12.14 13.73; Si54 10.35 8.66 14.94; Si55 8.66 10.38 15.01; H79 7.65 10.46 16.57; Ga81 8.64 11.53 17.44; C82 8.20 13.42 17.22; H83 8.02 13.67 16.17; H84 9.01 14.04 17.58; H85 7.29 13.66 17.78; C86 6.80 10.47 17.88; H87 6.72 10.95 18.87; H88 6.86 9.39 18.02; H89 5.90 10.73 17.32; C90 10.10 10.63 18.38; H91 9.93 9.56 18.42; H92 11.06 10.81 17.90; H93 10.16 11.02 19.40", "the path's end": "Si42 6.88 9.45 13.74; Si47 9.58 12.13 13.71; Si54 10.35 8.68 14.94; Si55 8.65 10.39 15.00; H79 5.80 10.82 16.92; Ga81 8.33 11.23 17.24; C82 8.15 13.17 17.48; H83 8.05 13.70 16.53; H84 9.05 13.54 17.98; H85 7.30 13.41 18.11; C86 5.34 10.80 17.91; H87 5.85 11.47 18.60; H88 5.37 9.78 18.29; H89 4.31 11.12 17.79; C90 8.62 10.02 18.75; H91 8.14 9.05 18.58; H92 9.69 9.83 18.86; H93 8.25 10.44 19.69"}, "run_times": ["search for the step's paths with the learned potential PET-MAD and D3(BJ) (93 atoms): 1,535 s on 16 vCPUs (AMD EPYC).", "first guesses at the step's saddles with the learned potential PET-MAD and D3(BJ) (93 atoms): 314 s on 16 vCPUs (AMD EPYC).", "searches for saddles and their ends with a learned potential, and not DFT, 3 runs (93 atoms): 22 to 50 s each on one shared H100.", "turning groups about their bonds, with no energies: 3 s on 4 vCPUs (AMD EPYC).", "relaxations with a learned potential, and not DFT, 2 runs (88 to 93 atoms): 14 to 23 s each on one shared H100.", "checks of the proposed structures with the learned potential PET-MAD and D3(BJ), 2 runs (93 atoms): 42 to 99 s each on 8 vCPUs (AMD EPYC).", "r²SCAN+rVV10 relaxation in our DFT code, with the learned potential PET-MAD choosing the steps, 9 runs (80 to 93 atoms): 26 to 152 s each on 16 vCPUs (AMD EPYC, AMD EPYC 9755, Intel Xeon).", "r²SCAN+rVV10 single point in our DFT code, with a search for lower electronic states, 12 runs (80 to 93 atoms): 51 to 135 s each on 16 vCPUs (AMD EPYC, Intel Xeon).", "r²SCAN+rVV10 relaxation of a molecule in our DFT code, with the learned potential PET-MAD choosing the steps, 3 runs (5 to 13 atoms): 12 to 28 s each on 8 vCPUs (AMD EPYC).", "r²SCAN+rVV10 single point of a molecule in our DFT code, with a search for lower electronic states, 3 runs (5 to 13 atoms): 13 to 31 s each on 8 vCPUs (AMD EPYC).", "r²SCAN+rVV10 search for saddles and their ends in our DFT code, with the learned potential PET-MAD choosing the steps (93 atoms): 1,032 s on 16 vCPUs (AMD EPYC 9755).", "search for the lowest product with the learned potential PET-MAD and D3(BJ) (93 atoms): 190 s on 16 vCPUs (Intel Xeon).", "rev-vdW-DF2 single point of a molecule in our DFT code, with a search for lower electronic states, 2 runs (5 to 13 atoms): 13 to 32 s each on 8 vCPUs (AMD EPYC, Intel Xeon).", "RPBE single point of a molecule in our DFT code, with a search for lower electronic states, 2 runs (5 to 13 atoms): 8 to 15 s each on 8 vCPUs (AMD EPYC).", "HSE06-D3(BJ) single point of a molecule in our DFT code, with a search for lower electronic states, 2 runs (5 to 13 atoms): 16 to 29 s each on 8 vCPUs (AMD EPYC).", "ωB97M-V single point of a molecule in our DFT code, with a search for lower electronic states, 2 runs (5 to 13 atoms): 40 to 85 s each on 8 vCPUs (AMD EPYC).", "rev-vdW-DF2 single point in our DFT code, with a search for lower electronic states (80 atoms): 31 s on 16 vCPUs (AMD EPYC).", "RPBE single point in our DFT code, with a search for lower electronic states (80 atoms): 25 s on 16 vCPUs (AMD EPYC).", "HSE06-D3(BJ) single point in our DFT code, with a search for lower electronic states (80 atoms): 15 s on one H200.", "ωB97M-V single point in our DFT code, with a search for lower electronic states (80 atoms): 31 s on one H200.", "rev-vdW-DF2 single points on 4 structures in our DFT code, with a search for lower electronic states (93 atoms): 391 s on 16 vCPUs (Intel Xeon).", "RPBE single points on 4 structures in our DFT code, with a search for lower electronic states (93 atoms): 205 s on 16 vCPUs (Intel Xeon).", "HSE06-D3(BJ) single points on 4 structures in our DFT code, with a search for lower electronic states (93 atoms): 2,758 s on 16 vCPUs (Intel Xeon).", "ωB97M-V single points on 4 structures in our DFT code, with a search for lower electronic states (93 atoms): 3,599 s on 16 vCPUs (AMD EPYC).", "r²SCAN+rVV10 force constants by finite differences in our DFT code, 5 runs (80 to 93 atoms): 186 to 1,383 s each on 16 vCPUs (AMD EPYC, Intel Xeon).", "r²SCAN+rVV10 force constants by finite differences in our DFT code, 2 runs (5 to 13 atoms): 62 to 409 s each on 8 vCPUs (AMD EPYC, Intel Xeon).", "single points of a molecule or a capped cluster in HSE06-D3(BJ), ωB97M-V, r²SCAN+rVV10, in a triple-zeta basis, in our DFT code, 7 runs (5 to 27 atoms): 4 to 65 s each on 8 vCPUs (AMD EPYC, Intel Xeon).", "CCSD(T) of a molecule or a capped cluster in a triple-zeta basis, with MP2 in a quadruple-zeta one, in our DFT code, 3 runs (5 to 14 atoms): 9 to 62 s each on 8 vCPUs (AMD EPYC, Intel Xeon).", "CCSD(T) of a molecule or a capped cluster in a triple-zeta basis, with MP2 in a quadruple-zeta one, in our DFT code, 4 runs (22 to 27 atoms): 245 to 293 s each on 16 vCPUs (AMD EPYC)."]}